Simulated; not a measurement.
{"formula": "Y12MgFe6", "space_group": "Im-3", "property": "magnetic ground state among collinear orders", "method": {"name": "r²SCAN", "program": "dft", "known_error": "On metals of V to Ni other than oxides and halides in our tests, it told rightly whether a magnet has a net moment or is an antiferromagnet in 82 of 96, made strong magnets' net moments 14% too large on average, and gave moments to 13 of 22 that have no magnetic order. Its competing phases and elements may have used any of our builds. Put on one zero, their energies agreed within 0.13 meV per atom in nine of ten, but about one magnetic run in fifty ended in another state."}, "notes": ["The moments are spins alone, and a site's is that within a sphere whose radius is about 0.4 of its atom's shortest bond.", "The polarisation is averaged over about 0.1 eV.", "Moments that are too large can reverse the polarisation's sign, as they do in iron.", "r²SCAN puts the magnetic metals Cr, Fe and Co too low in energy beside many of their compounds, so one that has been made can seem unstable, most of all where that element is among its competing phases.", "In our tests r²SCAN made most magnetic metals' net moments too large, a few by over half. A weak moment can be several times too large, and even a large one may not be real."], "caution": "Some of these results are doubtful; see the notes after them.", "structure": {"cell": {"a": 9.891}, "sites": [["Y", "24g", 0, 0.1936, 0.2983], ["Mg", "2a", 0, 0, 0], ["Fe", "12e", 0.1107, 0, 0.5]], "relaxed_in": "r²SCAN", "starting_structure": "a calculated one from the Alexandria database"}, "values": {"magnetic_order": "ferromagnetic", "kind_of_order_is_decided_in_this_method": true, "net_moment_μB_per_formula_unit": 8.43, "magnetisation_T": 0.2, "site_moments_μB": {"Y": -0.15, "Mg": -0.03, "Fe": 2.25}, "spin_polarisation_at_fermi_level_percent": 6, "list_of_orders": [{"order": "parallel spins", "energy_meV_per_magnetic_atom": 0}, {"order": "spins opposed in none of the Fe–Fe pairs at 2.19 Å and 1/3 at 4.00 Å", "energy_meV_per_magnetic_atom": 43}, {"order": "spins opposed in none of the Fe–Fe pairs at 2.19 Å and 2/3 at 4.00 Å", "energy_meV_per_magnetic_atom": 78}, {"order": "spins opposed in none of the Fe–Fe pairs at 2.19 Å and all at 4.00 Å", "energy_meV_per_magnetic_atom": 128}, {"order": "spins opposed in all of the Fe–Fe pairs at 2.19 Å and half at 4.00 Å", "energy_meV_per_magnetic_atom": 248}]}, "ground_state": {"method": "r²SCAN", "program": "dft", "energy_above_hull_meV_per_atom": 94}, "notes_on_the_results": {"notes": ["By their coarse meshes of k-points, the list's energies can be several meV off.", "This is the lowest state found from 11 collinear starts. The list's distances and energies, per Fe, are from rougher runs with fewer k-points, on the structure relaxed from parallel spins. With the two compared states relaxed and with the full k-points, the best other state lies 40 meV per Fe higher. The list leaves out the state without moments, which lies at +628."]}}